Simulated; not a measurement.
{"formula": "GaSe", "space_group": "P-6m2", "property": "core-level shift in X-ray photoemission", "of": {"line": "Ga 2p", "reference": "gallium, in space group 64"}, "method": {"name": "r²SCAN without spin–orbit coupling, with a core electron taken out of one atom in a supercell of 72 atoms, and the valence electrons relaxed (ΔSCF). Our own script subtracts the reference crystal's result", "program": "VASP 6.6.1, with our DFT code and pydefect 0.10.1 for a charged supercell's images", "known_error": "In our tests on 31 lines of mostly covalent crystals with a gap and no oxygen or halogen, it missed the measured shifts by 0.3 eV on average, usually too high, and by about 0.9 in diamond, AlN and ZnS, while in ionic oxides most shifts were about 1 eV too high."}, "notes": ["The hole leaves the supercell charged. The screening part includes a correction of +0.22 eV for its periodic images, with the electrons' permittivity of 5.7 to 7.4 that our DFT code gives in r²SCAN.", "Counted from the valence band's top, as the known error's measurements of such crystals are too, a shift tells as much of that top as of the atom's charge. Counted from the Fermi level, as most spectra are, the line would lie higher by up to that top's real distance from the conduction band. The top is r²SCAN's, whose error differs between kinds of state, so a small shift between two crystals with unlike tops may be the functional's.", "The sites of Ga are numbered as the structure lists them, and a value without a site is the mean over its atoms.", "A positive shift is a higher binding energy than the reference's. The initial-state part is from the level's depth in the ground state, and the screening part is positive where the hole is screened less well than in the reference. Satellites, vibrations and surfaces are left out.", "The level's depth is from the crystal's own cell, and the screening part from two runs of the supercell with the same settings, with the hole and without. There the hole's atom is a species of its own, and the others may have softer PAW files.", "The reference was calculated at its measured structure.", "The remaining notes are on the crystal's structure and ground state.", "The gap in r²SCAN+rVV10 is typically 20 to 30% too narrow, by our tests."], "values": {"binding_energy_from_the_valence_band_top_eV": 1117.21, "binding_energy_shift_eV": 0.81, "initial_state_part_eV": -0.08, "screening_part_eV": 0.89, "binding_energy_from_the_valence_band_top_by_site_eV": {"Ga1": 1117.22, "Ga2": 1117.2}, "binding_energy_shift_by_site_eV": {"Ga1": 0.82, "Ga2": 0.8}, "initial_state_part_by_site_eV": {"Ga1": -0.07, "Ga2": -0.09}, "screening_part_by_site_eV": {"Ga1": 0.89, "Ga2": 0.89}, "counted_from": "the valence band's top", "reference_counted_from": "the Fermi level"}, "structure": {"cell": {"a": 3.755, "c": 16.06}, "sites": [["Ga", "2g", 0, 0, 0.0757], ["Ga", "2h", "1/3", "2/3", 0.4243], ["Se", "2g", 0, 0, 0.3523], ["Se", "2i", "2/3", "1/3", 0.1478]], "relaxed_in": "r²SCAN+rVV10", "starting_structure": "a measured one from the Crystallography Open Database"}, "ground_state": {"method": "r²SCAN+rVV10", "program": "our DFT code", "energy_above_hull_meV_per_atom": 0, "magnetic_order": "none"}, "run_times": {"this_property": ["Our DFT code, r²SCAN DFPT permittivity and Born charges with their ground state (8 atoms, 128 k-points, 432-point k-mesh for the density and further k-points of its own for the field's response): 28 s on 16 vCPUs (AMD EPYC).", "pydefect, image-charge correction: 2 s on 4 vCPUs (AMD EPYC).", "Its runs, timed or not, include those on its reference."]}}